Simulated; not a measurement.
{"formula": "SrCa3Cu2O6", "space_group": "Cm", "property": "piezoelectric response", "method": {"name": "r²SCAN, from the Berry phases and stresses of strained cells, the Born charges and the vibrations at Γ, at 0 K, with those charges from Berry phases, and with the electronic permittivity in HSE06, in its magnetic order and averaged over that order's domains", "program": "dft", "known_error": "In our tests of r²SCAN on three crystals like wurtzite, d₃₃ was 2 to 20% from the measured one, and a soft crystal's coefficients, or those whose electrons' and atoms' parts largely cancel, can be much further off; none of those tests was on a magnet."}, "notes": ["Perturbation theory here doesn't take r²SCAN with spin, so the electronic permittivity, on which k² and g rest in part, is HSE06's. In our tests HSE06's electronic permittivity was 5% below the measured one in MnO, and 7 to 25% below PBEsol+U's in four oxides.", "The coefficients are the independent ones of one structural domain, in Voigt's notation, with x along a and y in the plane of a and b. e is for a held strain, and d for a free crystal. Both change sign in the inverted crystal.", "The remaining notes are on the crystal's structure and ground state.", "r²SCAN can choose the wrong magnetic order, or give one to a crystal that really has none."], "caution": "The crystal's structure or ground state is in some doubt; see the notes after the results.", "structure": {"cell": {"a": 12.707, "b": 3.81, "c": 6.638, "beta": 105.09}, "sites": [["Sr", "2a", 0, 0, 0], ["Ca", "2a", -0.0013, 0, 0.4995], ["Ca", "2a", 0.2966, 0, 0.1508], ["Ca", "2a", 0.2977, 0, 0.6468], ["Cu", "2a", 0.6478, 0, 0.8145], ["Cu", "2a", 0.6495, 0, 0.334], ["O", "2a", 0.1521, 0, 0.3342], ["O", "2a", 0.151, 0, 0.816], ["O", "2a", 0.4887, 0, 0.2563], ["O", "2a", 0.4881, 0, 0.7321], ["O", "2a", 0.8043, 0, 0.9033], ["O", "2a", 0.8082, 0, 0.4039]], "relaxed_in": "r²SCAN", "starting_structure": "a calculated one from the Materials Project"}, "values": {"largest_longitudinal_e_C_per_m2": 0.14, "largest_longitudinal_d_pC_per_N": 0.8, "largest_shear_d_pC_per_N": 2.0, "size_of_hydrostatic_d_pC_per_N": 0.1, "largest_longitudinal_g_mV_m_per_N": 7.4, "largest_thickness_coupling_k2_percent": 0.1, "largest_shear_thickness_coupling_k2_percent": 0.3, "largest_clamped_film_e31f_C_per_m2": 0.25, "largest_harvesting_figure_GPa": 0.55, "e_C_per_m2": {"e11": -0.14, "e12": -0.09, "e13": 0.09, "e15": -0.03, "e24": 0.04, "e26": 0.19, "e31": 0.03, "e32": -0.02, "e33": -0.01, "e35": -0.08}, "d_pC_per_N": {"d11": -0.7, "d12": -0.2, "d13": 0.8, "d15": -0.1, "d24": 0.3, "d26": 1.9, "d31": 0.4, "d32": -0.1, "d33": -0.3, "d35": -1.7}, "elastic_constants_GPa": {"C11": 244, "C12": 108, "C13": 62.0, "C22": 259, "C23": 48.6, "C33": 179, "C44": 48.5, "C55": 56.6, "C66": 97.1, "C15": 25.7, "C25": 17.2, "C35": -6.9, "C46": 14.4}}, "ground_state": {"method": "r²SCAN", "program": "dft", "energy_above_hull_meV_per_atom": 11, "magnetic_order": "antiferromagnetic"}, "notes_on_the_results": {"notes": ["The longitudinal e is largest in size along (x, y, z) = (0.99, 0.00, 0.12), at −0.14 C/m². Of that, +0.01 comes from the electrons with the atoms held, and −0.15 from the atoms' shifts, to which the vibration at 247 cm⁻¹ (47% Ca, 34% Cu and 10% O, by kinetic energy) gives −0.13.", "A plate's most nearly longitudinal thickness vibration has a coupling k² of up to 0.1%, with the plate's normal along a. Along it, the static permittivity with the cell held is 10.7, and the stiffness against stretching is 244 GPa. A shear thickness vibration's k² is up to 0.3%, with the normal along b. Its motion is along (x, y, z) = (0.96, 0.00, 0.26), with an e of 0.20 C/m² in size and a stiffness at zero field of 101 GPa. The static permittivity along that normal is 14.2.", "In a film that its substrate holds in the plane, the transverse coefficient e₃₁,f, which is the charge on its faces for a stretch in the plane, is up to 0.25 C/m² in size, with the film's normal along (x, y, z) = (0.62, 0.78, 0.09). With that normal, e₃₁,f is −0.25 C/m² for a stretch along (x, y, z) = (0.76, −0.63, 0.15), against +0.05 for one across that. Of the −0.25, +0.03 comes from the electrons with the atoms held, and −0.28 from the atoms' shifts, to which the vibration at 313 cm⁻¹ (90% O, by kinetic energy) gives −0.21. The harvesting figure e₃₁,f²/ε is up to 0.55 GPa, with the normal along (x, y, z) = (0.63, 0.77, 0.11), where the film's relative permittivity is 12.7.", "In size, the largest longitudinal d is 0.8 pC/N, along (x, y, z) = (−0.94, 0.00, 0.35). The largest voltage coefficient g of a plate with electrodes on its faces, which is d over the free crystal's permittivity, both along its normal, is 7.4 mV m/N, along (x, y, z) = (−0.98, 0.00, 0.22). The largest shear coefficient of any cut is 2.0 pC/N in size, with the field along b, and the shear in a plane that contains the field. The hydrostatic coefficient, which is the polarisation that an equal pressure on all sides gives, is 0.1 pC/N in size.", "For comparison, the crystal was relaxed again and calculated wholly in PBEsol, with a U of 7 eV on Cu. Its volume there is 1.2% smaller. Its gap on the k-mesh is then 1.27 eV. That gives a largest longitudinal e of 0.16 C/m² and d of 1.3 pC/N. That relaxation, and any run in PBEsol with phonons or Berry phases, count in this record's times, but not in its values.", "The remaining notes are on the crystal's structure and ground state.", "Without a U, the gap in r²SCAN of a compound with moments on an open d shell can be several times too narrow."]}, "run_times": {"this_property": ["r²SCAN finite-difference Γ-point phonons with their ground state (24 atoms, 80 k-points, spin-polarised): 15 min on 16 vCPUs (AMD EPYC).", "r²SCAN single point with Berry-phase polarisation, 86 runs (24 atoms, spin-polarised): from 20 s (5×5×5 k-mesh) to 2.9 min (180 k-points) on 16 vCPUs, summing to 2.3 h.", "HSE06 single point (24 atoms, 36 k-points, spin-polarised): 47 s on 16 vCPUs (AMD EPYC).", "HSE06 DFPT permittivity and Born charges with their ground state (24 atoms, 36 k-points, further k-points of its own for the field's response, spin-polarised): 15 min on 32 vCPUs (Intel Xeon).", "PBEsol+U single point, 3 runs (24 atoms, spin-polarised): from 14 s (36 k-points) to 67 s (140 k-points) on 16 vCPUs (Intel Xeon), summing to 1.9 min.", "PBEsol+U single point, 2 runs (24 atoms, 18 k-points, spin-polarised, light settings): 26 to 41 s each on 4 vCPUs (Intel Xeon).", "PBEsol+U search for the lowest filling of the orbitals, 2 runs (24 atoms, 12 k-points, spin-polarised, light settings): 33 s each on 4 vCPUs (Intel Xeon).", "PBEsol+U relaxation (24 atoms, 36 k-points, spin-polarised, 5 steps): 24 s on 16 vCPUs (Intel Xeon).", "PBEsol+U single point with band energies, 4 runs (24 atoms, 140 k-points, spin-polarised): from 64 s (bands at 102 k-points) to 1.7 min (bands at 30 k-points) on 16 vCPUs, summing to 6.1 min.", "PBEsol+U DFPT Γ-point phonons, permittivity and Born charges with their ground state (24 atoms, 80 k-points, further k-points of its own for the field's response, spin-polarised): 43 min on 16 vCPUs (Intel Xeon).", "PBEsol+U single point with Berry-phase polarisation, 13 runs (24 atoms, 5×5×5 k-mesh, spin-polarised): 35 s to 1.7 min each on 16 vCPUs, summing to 15 min.", "Together these used 67 vCPU-hours."]}}